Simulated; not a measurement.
{"formula": "CaMg(SO4)2", "space_group": "P-3m1", "property": "effective masses", "method": {"name": "r²SCAN without spin–orbit coupling or phonons, as the bare bands' conductivity masses, averaged over each edge's carriers at 300 K", "program": "The DFT code and BoltzTraP2 26.3.1", "known_error": "In our tests against HSE06 with spin–orbit coupling, r²SCAN's mean masses were 8% off for the electrons of 12 semiconductors and 13% off for the holes of nine, which were mostly too light."}, "notes": ["A carrier's mass is the harmonic mean over directions.", "The distance to the next band is the least at one k-point, among the states within 0.1 eV of the edge.", "The remaining notes are on the crystal's structure and ground state.", "The gap in r²SCAN is typically 20 to 30% too narrow, by our tests."], "values": {"electron_mass_mₑ": 0.76, "electron_masses_by_direction_mₑ": {"in the ab plane": 0.72, "along c": 0.85}, "electron_density_of_states_mass_mₑ": 0.73, "effective_density_of_conduction_states_at_300_K_per_cm3": 1.6e+19, "conduction_bottom_at": "Γ", "distance_to_the_next_conduction_band_eV": 0.35, "hole_mass_mₑ": 2.7, "hole_masses_by_direction_mₑ": {"in the ab plane": 1.9, "along c": 38}, "hole_density_of_states_mass_mₑ": 4.4, "effective_density_of_valence_states_at_300_K_per_cm3": 2.3e+20, "valence_top_at": "Γ", "distance_to_the_next_valence_band_eV": 0.1}, "structure": {"cell": {"a": 5.087, "c": 6.614}, "sites": [["Ca", "1a", 0, 0, 0], ["Mg", "1b", 0, 0, 0.5], ["S", "2d", "1/3", "2/3", 0.2237], ["O", "2d", "1/3", "2/3", 0.0021], ["O", "6i", 0.1749, 0.8251, 0.2967]], "relaxed_in": "r²SCAN", "starting_structure": "a calculated one from the Alexandria database"}, "ground_state": {"method": "r²SCAN", "program": "dft", "energy_above_hull_meV_per_atom": 35, "magnetic_order": "none"}, "run_times": {"this_property": ["r²SCAN single point with band energies, 3 runs (12 atoms, 72 k-points): from 9 s (bands at 31 k-points) to 16 s (bands at 112 k-points) on 4 vCPUs (AMD EPYC), summing to 35 s.", "r²SCAN single point with band energies, 2 runs (12 atoms, 72 k-points, bands at 320 k-points): 7 to 10 s each on 16 vCPUs (AMD EPYC).", "BoltzTraP2, band interpolation and Boltzmann transport (12 atoms, 6 bands, 170 irreducible k-points): 11 s on 4 vCPUs (AMD EPYC).", "Together these used 7.6 vCPU-minutes."]}}